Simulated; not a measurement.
{"formula": "NbNiSn", "space_group": "F-43m", "property": "relaxed structure and formation energy", "method": {"name": "r²SCAN", "program": "dft", "known_error": "On alloys and other crystals with few anions or none in our tests, it missed measured formation enthalpies by 0.05 eV per atom and volumes by 1.5% on average. Its competing phases and elements may have used any of our builds. Put on one zero, their energies agreed within 0.13 meV per atom in nine of ten, but about one magnetic run in fifty ended in another state."}, "notes": ["A learned potential took the relaxation's first steps, and DFT finished it. No distortion of lower symmetry was looked for, except any that an order of spins or orbitals brings, so the crystal may be unstable against one.", "The values with spin–orbit coupling rest on a further run, with no atom moved. All the others leave it out.", "The hull is built from a list of measured and predicted phases of these elements, in the same method. Most of those were relaxed by a learned potential and then loosely by DFT, which in a few left the potential's cell as it was.", "In our tests the cohesive energies of 22 transition metals missed by 0.4 eV per atom on average, and a compound carries its elements' errors in proportion.", "The states at the Fermi level are averaged over about 0.1 eV.", "The formation energy is relative to bcc Nb, ferromagnetic fcc Ni and grey Sn.", "r²SCAN puts grey tin, the reference for Sn, about 0.1 eV per atom too far below white tin, the metal (against the real difference in Mehl et al., arXiv:2010.07168). So a metal's formation energy can be about 0.1 eV too high for each Sn atom, as our fit to measured intermetallics also finds, with a wide scatter. That changes its energy above the hull only where elemental Sn is a competing phase."], "caution": "Some of these results are doubtful; see the notes after them.", "structure": {"cell": {"a": 5.974}, "sites": [["Nb", "4a", 0, 0, 0], ["Ni", "4c", 0.25, 0.25, 0.25], ["Sn", "4b", 0.5, 0.5, 0.5]], "relaxed_in": "r²SCAN", "before_relaxation": {"source": "a calculated one from the Open Quantum Materials Database", "space_group": "F-43m", "cell": {"a": 6.005}, "sites": [["Nb", "4a", 0, 0, 0], ["Ni", "4c", 0.25, 0.25, 0.25], ["Sn", "4b", 0.5, 0.5, 0.5]]}}, "values": {"formation_energy_eV_per_atom": -0.191, "energy_above_hull_meV_per_atom": 97, "cohesive_energy_eV_per_atom": 4.97, "band_gap_eV": 0.0, "states_at_fermi_level_per_eV_per_atom": 1.12, "unenhanced_sommerfeld_coefficient_mJ_per_K2_per_mol_of_atoms": 2.65, "density_g_per_cm3": 8.42, "volume_Å3_per_atom": 17.76, "magnetic_order": "none", "formation_energy_with_spin_orbit_eV_per_atom": -0.191, "band_gap_with_spin_orbit_eV": 0.0, "states_at_fermi_level_with_spin_orbit_per_eV_per_atom": 1.13, "dimensions_of_bonding": 3, "is_polar": false, "nearest_neighbours_Å": {"Nb–Ni": 2.59, "Ni–Sn": 2.59}, "neighbours": {"Nb": "4 Ni at 2.59 Å and 6 Sn at 2.99 Å", "Ni": "4 Nb at 2.59 Å and 4 Sn at 2.59 Å", "Sn": "4 Ni at 2.59 Å and 6 Nb at 2.99 Å"}, "lowest_mixture_of_other_formulas": [{"formula": "Nb4Ni5Sn5", "space_group": "I-4", "share_of_atoms": 0.86, "formation_energy_eV_per_atom": -0.295, "structure_is_from": "OQMD"}, {"formula": "Nb3Sn", "space_group": "Pm-3n", "share_of_atoms": 0.105, "formation_energy_eV_per_atom": -0.226, "structure_is_from": "the Materials Project"}, {"formula": "NbNi3", "space_group": "Pmmn", "share_of_atoms": 0.035, "formation_energy_eV_per_atom": -0.281, "structure_is_from": "the Materials Project"}], "energy_above_that_mixture_meV_per_atom": 97}, "notes_on_the_results": {"notes": ["Learned potentials relaxed some other structures of this formula and put them higher, and DFT didn't calculate them, so one may still be lower. The nearest is in space group Pnma, and is estimated to lie about 30 meV per atom higher.", "The relaxed crystal is itself among the listed phases, one built by analogy with a form of NbCoSn.", "No lower state came from starting with parallel or opposed spins."]}, "run_times": {"relaxation_and_ground_state": ["The learned potential PET-OMat, first guess at the structure, which DFT may not use (3 atoms): 11 s on 4 vCPUs (AMD EPYC).", "r²SCAN single point, 12 runs: from 6 s (3 atoms, 9×9×9 k-mesh, light settings) to 20 s (6 atoms, 432 k-points, spin-polarised, light settings) on 4 vCPUs (AMD EPYC), summing to 2.3 min.", "r²SCAN relaxation, 2 runs (3 atoms, 4 steps): 7 s (9×9×9 k-mesh) and 19 s (16×16×16 k-mesh) on 4 vCPUs (AMD EPYC).", "r²SCAN single point with band energies (3 atoms, 9×9×9 k-mesh, bands at 145 k-points): 9 s on 4 vCPUs (AMD EPYC).", "r²SCAN single point with density of states (3 atoms, 14×14×14 k-mesh): 13 s on 4 vCPUs (AMD EPYC).", "r²SCAN+SOC single point with density of states (3 atoms, 14×14×14 k-mesh): 10 s on 16 vCPUs (AMD EPYC).", "Together these used 16 vCPU-minutes."]}}